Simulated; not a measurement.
{"formula": "CuTi2O2(PO4)2", "space_group": "P2_1/c", "property": "surface energy and band edges", "of": {"face": "(1 0 -1)", "termination": "TiO2, with O at 0.81 Å beneath it as cut"}, "method": {"name": "r²SCAN on a slab, with HSE06 for the band edges that are marked so", "program": "dft", "known_error": "Magnets with a gap are untested, and on ten faces of other crystals ionisation energies were on average 0.8 eV too low in r²SCAN and 0.4 eV off in HSE06, and up to 1.7 and 1.1 too low."}, "notes": ["The slab was started in the crystal's magnetic order, and no other was tried at the face.", "The band edges are the crystal's own, and leave out the face's states in the gap.", "The moments are sizes, for each element's outermost atoms, however deep those lie. Each is within a sphere whose radius is about 0.4 of its atom's shortest bond, so a change in that bond at the face changes the value by that alone.", "The cut breaks 10.5 Ti–O (1.90 to 2.28 Å) and 3.5 Cu–O (1.93 Å) bonds per nm², for the two new faces together.", "The slab's atoms weren't shaken in DFT, so any distortion that orders the orbitals at the face may have been missed. In our tests with a U on six faces whose ions have a choice of orbitals, shaking lowered two surface energies, by 12 and 23%.", "The slab is bare and stoichiometric. A learned potential (PET-OMat) chose its cut and starting positions, from which r²SCAN relaxed it, with its middle held. A reconstruction may have been missed.", "The remaining notes are on the crystal's structure and ground state.", "r²SCAN can choose the wrong magnetic order, or give one to a crystal that really has none."], "caution": "Some of these results are doubtful; see the notes after them.", "values": {"surface_energy_J_per_m2": 1.08, "ionisation_energy_eV": 7.12, "electron_affinity_eV": 5.7, "ionisation_energy_hse06_eV": 8.56, "electron_affinity_hse06_eV": 4.59, "gap_at_face_eV": 1.01, "empty_surface_states_below_conduction_bottom_eV": 0.41, "tensile_surface_stress_averaged_over_directions_N_per_m": 1.8, "outer_atoms_move_out_from_slab_middle_A": {"O": {"least": -0.05, "greatest": 0.25}, "Ti": -0.72}, "moment_within_spheres_of_topmost_atoms_μB": {"Cu": 0.7}, "their_moment_within_spheres_in_the_crystal_μB": {"Cu": 0.7}}, "structure": {"cell": {"a": 7.055, "b": 7.845, "c": 7.281, "beta": 119.11}, "sites": [["Cu", "2a", 0, 0, 0], ["Ti", "4e", 0.2626, 0.2184, 0.4644], ["P", "4e", 0.2502, 0.5977, 0.2521], ["O", "4e", 0.0565, 0.7122, 0.1221], ["O", "4e", 0.1843, 0.029, 0.8755], ["O", "4e", 0.2248, 0.1474, 0.2222], ["O", "4e", 0.3126, 0.0096, 0.6142], ["O", "4e", 0.4413, 0.7075, 0.4032]], "relaxed_in": "r²SCAN", "starting_structure": "a calculated one from the Materials Project", "slab": {"atoms": 90, "thickness_A": 18.5, "surface_cell": {"a": 7.27, "b": 7.84, "gamma": 90.0}}}, "ground_state": {"method": "r²SCAN", "program": "dft", "energy_above_hull_meV_per_atom": 0, "magnetic_order": "ferromagnetic", "kind_of_order_is_decided_in_this_method": false}, "notes_on_the_results": {"notes": ["Relaxing moves O atoms by up to 1.4 Å, so the values are of a face that has rearranged, and may no longer end as it was cut.", "The remaining notes are on the crystal's structure and ground state.", "The magnetic order is undecided, since the lowest states are too close to rank with confidence.", "The gap depends on the order: in r²SCAN and on the same k-points, another state, with opposed spins and no net moment, has a gap that is 0.16 eV wider.", "Without a U, the gap in r²SCAN of a compound with moments on an open d shell can be several times too narrow."]}, "run_times": {"this_property": ["The learned potential PET-OMat, first guess at the structure, which DFT may not use (30 atoms): 9 s on 4 vCPUs (Intel Xeon).", "The learned potential PET-OMat, screening and relaxations of candidate slabs, 4 runs: from 2.4 min (at most 96 atoms, 1 face) to 11 min (at most 96 atoms, 10 faces) on 16 vCPUs, summing to 24 min.", "r²SCAN relaxation in a fixed cell, 6 runs (spin-polarised, cell with vacuum): from 74 s (60 atoms, 9 k-points, 8 steps) to 4.3 min (150 atoms, 6 k-points, 8 steps) on 16 vCPUs (AMD EPYC), summing to 13 min.", "r²SCAN single point, 13 runs (spin-polarised): from 9 s (30 atoms, 36 k-points) to 2.9 min (150 atoms, 12 k-points, cell with vacuum) on 16 vCPUs (AMD EPYC), summing to 13 min.", "r²SCAN single point with band energies, 4 runs (spin-polarised): from 11 s (30 atoms, 3×3×3 k-mesh, bands at 1 k-point) to 6.6 min (150 atoms, 12 k-points, bands at 14 k-points, cell with vacuum) on 16 vCPUs (AMD EPYC), summing to 13 min.", "HSE06 single point with band energies (30 atoms, 3×3×3 k-mesh, bands at 1 k-point, spin-polarised): 70 s on 16 vCPUs (AMD EPYC).", "HSE06 single point, 3 runs (spin-polarised, cell with vacuum): from 2.2 min (60 atoms, 4 k-points) to 16 min (90 atoms, 6 k-points) on 16 vCPUs (AMD EPYC), summing to 24 min.", "Together these used 24 vCPU-hours.", "These runs were for 3 cuts of its faces together."]}}